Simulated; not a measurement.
{"molecule": "ZrCl3(NMe2)", "what": "How trichloro(dimethylamido)zirconium ionises, takes up an electron and breaks into ions, in the gas", "formula": "C2H6Cl3NZr", "ligands": {"NMe2": "dimethylamido"}, "about": "Each species is calculated as one molecule in vacuum, in its lowest form found. Molecules are chosen to fill series, and some have never been made.", "series": ["The ions of MCl3(NMe2), in the gas", "The ions of Zr(NMe2)X3, in the gas", "The ions of ZrCl3X, in the gas", "The ions of ZrClₙ(NMe2), in the gas", "The ions of ZrCl₄₋ₙ(NMe2)ₙ, in the gas", "Ions by the loss of Cl from MCl3(NMe2), in the gas", "Ions by the loss of X from Zr(NMe2)X3, in the gas", "Ions by the loss of Cl from ZrCl3X, in the gas", "Ions by the loss of Cl from ZrClₙ(NMe2), in the gas", "Ions by the loss of Cl from ZrCl₄₋ₙ(NMe2)ₙ, in the gas", "Ions by the loss of NMe2 from MCl3(NMe2), in the gas", "Ions by the loss of NMe2 from Zr(NMe2)X3, in the gas", "Ions by the loss of X from ZrCl3X, in the gas", "Ions by the loss of NMe2 from ZrClₙ(NMe2), in the gas", "Ions by the loss of NMe2 from ZrCl₄₋ₙ(NMe2)ₙ, in the gas"], "method": {"program": "PySCF 2.15.1, with density fitting. Our own code converges most of its orbitals, by direct minimisation, moves the atoms, and does some of its sums in a faster order.", "structures": "Relaxed in ωB97X-D3(BJ) and def2-TZVP (def2-SVP on C and H past 12 atoms), with core potentials beyond Kr, and with diffuse s and p functions for an anion. Differences of its forces gave the harmonic vibrations. Hirshfeld's charges and spins rest on spherical, spin-restricted Hartree–Fock atoms in their ground configurations, with fractional fillings.", "search": "A neutral's shapes, conformers and spins were searched with the learned potential OrbMol-v2, and then with DFT. Each ion was relaxed in its likely spins, first in def2-SVP, from the neutral's structure, from forms that the potential proposed and, with up to 8 atoms, from stretched and bent ones. NMe2⁺ also started with a hydrogen moved on to the radical's N, O or S. An ion is given in the lowest form that any start reached, even if its bonds changed. Other isomers weren't searched for, and may lie lower.", "energies": "Differences of single points on those structures, with all electrons and scalar relativity (X2C), in x2c-TZVPPall with diffuse s, p and d functions (on H, x2c-TZVPall with a diffuse s). Each electronic state is the lowest found in ωB97X-D3(BJ), and the other methods start from it. Open shells are unrestricted, and so is a singlet where that was found to lower it. The main method is ωB97M-V, whose VV10 term is added after convergence, and B2GP-PLYP is a double hybrid. Each species has the spin that is lowest in ωB97M-V, unless all three other functionals put another lower. PBE0, and r²SCAN more so, tend to spread a hole or an extra electron too widely, which makes such ions too stable. An anion counts only if it holds its electron, in ωB97M-V and at its own structure, since the energy of one that doesn't depends on the basis.", "CCSD(T)": "On BHandHLYP's determinant of the same state, in x2c-QZVPPall with diffuse s to f functions (on H, x2c-TZVPPall with diffuse s and p). The empty orbitals are cut to the natural ones with fillings over about 10⁻⁴, and MP2 adds the rest. The valence is correlated, with the outer core of groups 1 to 12 and the filled d shell of groups 13 and 14. It isn't extrapolated to a complete basis.", "shared_terms": "Every method's value includes the same spin–orbit shift, from two-component X2C with Boettger's screening, in a split-valence basis, with 30% exact and 70% non-collinear Slater exchange, whose spin part is scaled where a transition metal's spin would otherwise change. In tests that scaling itself lowered a state by up to 0.14 eV (2% of an ionisation energy), and which states had it isn't recorded. The shift can also miss much of a degenerate level's lowering, which matters most in small radicals of heavy metals. Adiabatic values and thresholds are for 0 K, with the same unscaled zero-point energies. Vertical ones have none. An affinity is positive where the anion lies below the neutral.", "neutrals_whose_search_was_refined_in_PBE0-D3(BJ)_in_dft": ["ZrCl3(NMe2)", "ZrCl2(NMe2)", "ZrCl3", "NMe2"]}, "checks_against_measurements": ["On 24 measured vertical ionisation energies of transition metals' compounds (d⁰ and d¹⁰ halides and oxides, metallocenes and two carbonyls), ωB97M-V is off by a mean of 0.22 eV (2.3%), which passes the limit of 5% that was set beforehand, as do its trends. It had no case like this one, so this counts as unchecked.", "On 23 measured adiabatic ionisation energies of transition metals' compounds (small oxides, carbonyls, Cp compounds and three monofluorides), ωB97M-V is off by a mean of 0.22 eV (2.9%), which passes the limit of 5% that was set beforehand, as do its trends. It had no case like this one, so this counts as unchecked.", "On 36 measured adiabatic electron affinities of transition metals' compounds (mostly oxides and carbonyls, with only two halides), ωB97M-V is off by a mean of 0.20 eV (9.8%), which passes the limit of 12% that was set beforehand, as do its trends. It had no case like this one, so this counts as unchecked.", "On 14 measured vertical detachment energies (two thirds of them of metal halides' closed-shell anions), ωB97M-V is off by a mean of 0.13 eV (2.7%), but that is too few to judge. It gave no value for 1 more. Its mean signed error is -2.0%, and its largest is 0.22 eV. Its differences between related molecules are 17% off, and 5 of the 5 that are clearly not zero have the right sign. The other methods' mean errors are PBE0-D3(BJ) 11.1% on 14, r²SCAN-D4 15.0% on 14, B2GP-PLYP-D3(BJ) 5.4% on 14, CCSD(T) 1.2% on 14.", "On 16 measured thresholds of dissociative ionisation (of halomethanes, three hydrides and three carbonyls), ωB97M-V is off by a mean of 0.25 eV (2.1%), which passes the limit of 3% that was set beforehand, as do its trends. It had no case like this one, so this counts as unchecked.", "Vertical affinities and the other thresholds have no check of their own."], "check_of_the_search": "120 of these molecules, of up to 25 atoms, were drawn at random and calculated again from other starts, with twice the search. Of 63 main-group ones, 59 kept their ionisation energies and adiabatic affinity within 0.05 eV (about 0.5% of an ionisation energy), and in 1 a value changed by over 0.2 eV or only one search found the ion. Of 57 with a transition metal, 54 kept their ionisation energies and adiabatic affinity within 0.05 eV (about 0.5% of an ionisation energy), and in none a value changed by over 0.2 eV or only one search found the ion.", "check_in_a_second_code": "Psi4 1.11 repeated ωB97M-V's single points for 56 small molecules drawn at random, from its own first guess and with no search for the electronic state. Of 99 adiabatic ionisation energies and affinities, 88 agree within 0.02 eV (about 0.2% of an ionisation energy, or 1% of an affinity), and 9 differ by over 0.1 eV. In 8 of those Psi4's total energies are the higher, as they would be if it stopped in a higher state. The median difference is 0.3 meV. ", "doubts": ["Some of these results are doubtful; see the notes after them."], "ionisation": {"vertical_ionisation_energy": {"eV": {"ωB97M-V": 9.23, "PBE0-D3(BJ)": 9.05, "r²SCAN-D4": 8.91, "B2GP-PLYP-D3(BJ)": 9.26, "CCSD(T)": 9.37}, "agreement": "They agree on its sign, and span 0.46 eV (5% of ωB97M-V's).", "of_which_eV": {"spin–orbit": 0.0}}, "adiabatic_ionisation_energy": {"eV": {"ωB97M-V": 8.55, "PBE0-D3(BJ)": 8.41, "r²SCAN-D4": 8.33, "B2GP-PLYP-D3(BJ)": 8.59, "CCSD(T)": 8.69}, "agreement": "They agree on its sign, and span 0.36 eV (4% of ωB97M-V's).", "of_which_eV": {"zero-point": -0.06, "spin–orbit": 0.0}}, "the_ion's_relaxation_from_the_neutral's_structure_in_ωB97M-V_eV": -0.62, "the_orbital_that_is_emptied_in_ωB97M-V": {"percent_on": {"N 2p": 62, "H 1s": 16, "Zr 4d": 9, "Cl 3p": 7, "C 2p": 4}, "rms_radius_Å": 1.7, "without_that_electron_it_is_a": "doublet"}}, "attachment": {"vertical_electron_affinity": {"eV": {"ωB97M-V": 0.47, "PBE0-D3(BJ)": 0.45, "r²SCAN-D4": 0.38, "B2GP-PLYP-D3(BJ)": 0.3, "CCSD(T)": 0.35}, "agreement": "They agree on its sign, and span 0.17 eV (36% of ωB97M-V's).", "of_which_eV": {"spin–orbit": 0.0}}, "adiabatic_electron_affinity": {"eV": {"ωB97M-V": 1.09, "PBE0-D3(BJ)": 1.02, "r²SCAN-D4": 0.99, "B2GP-PLYP-D3(BJ)": 0.92, "CCSD(T)": 0.98}, "agreement": "They agree on its sign, and span 0.17 eV (16% of ωB97M-V's).", "of_which_eV": {"zero-point": 0.05, "spin–orbit": 0.0}}, "anion's_vertical_detachment_energy": {"eV": {"ωB97M-V": 1.69, "PBE0-D3(BJ)": 1.63, "r²SCAN-D4": 1.54, "B2GP-PLYP-D3(BJ)": 1.52, "CCSD(T)": 1.58}, "agreement": "They agree on its sign, and span 0.17 eV (10% of ωB97M-V's).", "of_which_eV": {"spin–orbit": 0.0}}, "the_ion's_relaxation_from_the_neutral's_structure_in_ωB97M-V_eV": -0.56, "the_extra_electron's_orbital_in_the_relaxed_anion_in_ωB97M-V": {"percent_on": {"Zr 4d": 74, "Cl 3p": 10, "Zr 5s": 8, "beyond the free atoms' filled and partly filled shells": 6}, "rms_radius_Å": 1.7, "without_that_electron_it_is_a": "singlet"}}, "breaking": {"a_threshold_is": "The least energy that an electron has to bring, for two parts at rest in their lowest forms. An ion can appear later than that, since no barrier or rate of breaking is calculated, and attachment happens only at the molecule's resonances, which aren't calculated either. A negative threshold means that the step gives out energy. To break a bond into neutrals or an ion pair, an electron usually has to excite the molecule first, which can take several eV more than the energy given. Only the breaks that are listed were calculated, and another, such as one within a ligand or the loss of H2 or HX, may need less.", "breaks": [{"parts": [{"species": "ZrCl2(NMe2)", "name": "dichloro(dimethylamido)zirconium", "spins": {"ZrCl2(NMe2)": "doublet", "ZrCl2(NMe2)⁺": "singlet", "ZrCl2(NMe2)⁻": "singlet"}, "in_ωB97M-V_eV": {"adiabatic ionisation energy": 6.82, "adiabatic electron affinity": 0.83}}, {"species": "Cl", "name": "chlorine atom", "spins": {"Cl": "doublet", "Cl⁺": "triplet", "Cl⁻": "singlet"}, "in_ωB97M-V_eV": {"adiabatic ionisation energy": 12.99, "adiabatic electron affinity": 3.59}}], "thresholds": [{"bond dissociation energy at 0 K": "ZrCl3(NMe2) → ZrCl2(NMe2) + Cl", "eV": {"ωB97M-V": 5.0, "PBE0-D3(BJ)": 4.96, "r²SCAN-D4": 5.02, "B2GP-PLYP-D3(BJ)": 5.06, "CCSD(T)": 5.0}, "agreement": "They agree on its sign, and span 0.10 eV (2% of ωB97M-V's).", "of_which_eV": {"zero-point": -0.05, "spin–orbit": -0.04}}, {"dissociative ionisation": "e⁻ + ZrCl3(NMe2) → ZrCl2(NMe2)⁺ + Cl + 2 e⁻", "eV": {"ωB97M-V": 11.82, "PBE0-D3(BJ)": 11.74, "r²SCAN-D4": 11.79, "B2GP-PLYP-D3(BJ)": 11.8, "CCSD(T)": 11.82}, "agreement": "They agree on its sign, and span 0.08 eV (1% of ωB97M-V's).", "of_which_eV": {"zero-point": -0.02, "spin–orbit": -0.04}, "dissociation_energy_of_ZrCl3(NMe2)⁺_into_these_in_ωB97M-V_eV": 3.27}, {"dissociative ionisation": "e⁻ + ZrCl3(NMe2) → ZrCl2(NMe2) + Cl⁺ + 2 e⁻", "eV": {"ωB97M-V": 17.98, "PBE0-D3(BJ)": 17.93, "r²SCAN-D4": 18.05, "B2GP-PLYP-D3(BJ)": 17.94, "CCSD(T)": 17.9}, "agreement": "They agree on its sign, and span 0.15 eV (1% of ωB97M-V's).", "of_which_eV": {"zero-point": -0.05, "spin–orbit": -0.01}, "dissociation_energy_of_ZrCl3(NMe2)⁺_into_these_in_ωB97M-V_eV": 9.44}, {"dissociative attachment": "e⁻ + ZrCl3(NMe2) → ZrCl2(NMe2)⁻ + Cl", "eV": {"ωB97M-V": 4.17, "PBE0-D3(BJ)": 4.29, "r²SCAN-D4": 4.4, "B2GP-PLYP-D3(BJ)": 4.26, "CCSD(T)": 4.09}, "agreement": "They agree on its sign, and span 0.31 eV (7% of ωB97M-V's).", "of_which_eV": {"zero-point": -0.08, "spin–orbit": -0.04}, "dissociation_energy_of_ZrCl3(NMe2)⁻_into_these_in_ωB97M-V_eV": 5.26}, {"dissociative attachment": "e⁻ + ZrCl3(NMe2) → ZrCl2(NMe2) + Cl⁻", "eV": {"ωB97M-V": 1.41, "PBE0-D3(BJ)": 1.44, "r²SCAN-D4": 1.45, "B2GP-PLYP-D3(BJ)": 1.55, "CCSD(T)": 1.48}, "agreement": "They agree on its sign, and span 0.14 eV (10% of ωB97M-V's).", "of_which_eV": {"zero-point": -0.05, "spin–orbit": 0.0}, "dissociation_energy_of_ZrCl3(NMe2)⁻_into_these_in_ωB97M-V_eV": 2.5}, {"ion pair": "e⁻ + ZrCl3(NMe2) → ZrCl2(NMe2)⁺ + Cl⁻ + e⁻", "eV": {"ωB97M-V": 8.23, "PBE0-D3(BJ)": 8.22, "r²SCAN-D4": 8.22, "B2GP-PLYP-D3(BJ)": 8.29, "CCSD(T)": 8.29}, "agreement": "They agree on its sign, and span 0.07 eV (1% of ωB97M-V's).", "of_which_eV": {"zero-point": -0.02, "spin–orbit": 0.0}}]}, {"parts": [{"species": "ZrCl3", "name": "zirconium trichloride", "spins": {"ZrCl3": "doublet", "ZrCl3⁺": "singlet", "ZrCl3⁻": "singlet"}, "in_ωB97M-V_eV": {"adiabatic ionisation energy": 7.89, "adiabatic electron affinity": 1.42}}, {"species": "NMe2", "name": "dimethylaminyl radical", "spins": {"NMe2": "doublet", "NMe2⁺": "singlet", "NMe2⁻": "singlet"}, "in_ωB97M-V_eV": {"adiabatic ionisation energy, to NMe2⁺ (rearranged)": 5.76, "adiabatic electron affinity": 0.47}, "notes": ["NMe2⁺ has 1 stretched or broken C–H bond (1.97 Å) and 1 new N–H contact at a bonding distance (1.02 Å).", "In the search's def2-SVP, the lowest form with the neutral's bonds is a triplet 3.2 eV higher, which may not be a minimum."]}], "thresholds": [{"bond dissociation energy at 0 K": "ZrCl3(NMe2) → ZrCl3 + NMe2", "eV": {"ωB97M-V": 3.82, "PBE0-D3(BJ)": 3.76, "r²SCAN-D4": 3.69, "B2GP-PLYP-D3(BJ)": 4.0, "CCSD(T)": 3.99}, "agreement": "They agree on its sign, and span 0.31 eV (8% of ωB97M-V's).", "of_which_eV": {"zero-point": -0.13, "spin–orbit": 0.0}}, {"dissociative ionisation": "e⁻ + ZrCl3(NMe2) → ZrCl3⁺ + NMe2 + 2 e⁻", "eV": {"ωB97M-V": 11.71, "PBE0-D3(BJ)": 11.58, "r²SCAN-D4": 11.46, "B2GP-PLYP-D3(BJ)": 11.83, "CCSD(T)": 11.87}, "agreement": "They agree on its sign, and span 0.41 eV (4% of ωB97M-V's).", "of_which_eV": {"zero-point": -0.12, "spin–orbit": 0.0}, "dissociation_energy_of_ZrCl3(NMe2)⁺_into_these_in_ωB97M-V_eV": 3.16}, {"dissociative ionisation": "e⁻ + ZrCl3(NMe2) → ZrCl3 + NMe2⁺ (rearranged) + 2 e⁻", "eV": {"ωB97M-V": 9.58, "PBE0-D3(BJ)": 9.65, "r²SCAN-D4": 9.68, "B2GP-PLYP-D3(BJ)": 9.73, "CCSD(T)": 9.72}, "agreement": "They agree on its sign, and span 0.15 eV (2% of ωB97M-V's).", "of_which_eV": {"zero-point": 0.02, "spin–orbit": 0.0}, "dissociation_energy_of_ZrCl3(NMe2)⁺_into_these_in_ωB97M-V_eV": 1.03}, {"dissociative attachment": "e⁻ + ZrCl3(NMe2) → ZrCl3⁻ + NMe2", "eV": {"ωB97M-V": 2.4, "PBE0-D3(BJ)": 2.48, "r²SCAN-D4": 2.41, "B2GP-PLYP-D3(BJ)": 2.7, "CCSD(T)": 2.53}, "agreement": "They agree on its sign, and span 0.30 eV (13% of ωB97M-V's).", "of_which_eV": {"zero-point": -0.16, "spin–orbit": 0.0}, "dissociation_energy_of_ZrCl3(NMe2)⁻_into_these_in_ωB97M-V_eV": 3.49}, {"dissociative attachment": "e⁻ + ZrCl3(NMe2) → ZrCl3 + NMe2⁻", "eV": {"ωB97M-V": 3.35, "PBE0-D3(BJ)": 3.37, "r²SCAN-D4": 3.29, "B2GP-PLYP-D3(BJ)": 3.54, "CCSD(T)": 3.48}, "agreement": "They agree on its sign, and span 0.25 eV (7% of ωB97M-V's).", "of_which_eV": {"zero-point": -0.21, "spin–orbit": 0.0}, "dissociation_energy_of_ZrCl3(NMe2)⁻_into_these_in_ωB97M-V_eV": 4.44}, {"ion pair": "e⁻ + ZrCl3(NMe2) → ZrCl3⁻ + NMe2⁺ (rearranged) + e⁻", "eV": {"ωB97M-V": 8.16, "PBE0-D3(BJ)": 8.36, "r²SCAN-D4": 8.4, "B2GP-PLYP-D3(BJ)": 8.43, "CCSD(T)": 8.27}, "agreement": "They agree on its sign, and span 0.27 eV (3% of ωB97M-V's).", "of_which_eV": {"zero-point": -0.01, "spin–orbit": 0.0}}]}], "notes": ["In ωB97M-V the lowest dissociative ionisation here is e⁻ + ZrCl3(NMe2) → ZrCl3 + NMe2⁺ (rearranged) + 2 e⁻, at 9.58 eV. It's the lowest in the other methods too.", "Of the thresholds given, the lowest whose ion keeps its own bonds is e⁻ + ZrCl3(NMe2) → ZrCl3⁺ + NMe2 + 2 e⁻, at 11.71 eV.", "In ωB97M-V the lowest dissociative attachment here is e⁻ + ZrCl3(NMe2) → ZrCl2(NMe2) + Cl⁻, at 1.41 eV. It's the lowest in the other methods too."]}, "structures": [{"species": "ZrCl3(NMe2)", "spin": "singlet", "in_ωB97X-D3(BJ)": {"parts": [{"part": "Zr", "count": 1, "Hirshfeld_charge_e": 0.63}, {"part": "Cl", "count": 2, "distances_Å": {"Zr–Cl": 2.352}, "Hirshfeld_charge_e": -0.21}, {"part": "Cl", "count": 1, "distances_Å": {"Zr–Cl": 2.338}, "Hirshfeld_charge_e": -0.19}, {"part": "NMe2", "count": 1, "distances_Å": {"Zr–N": 1.967}, "Hirshfeld_charge_e": -0.01}], "angles_degrees": {"Cl–Zr–Cl": [110, 113], "Cl–Zr–N": [107]}, "zero_point_energy_eV": 2.344, "atoms_Å": "Zr 0.000 0.000 0.000; Cl -1.279 0.420 -1.928; Cl -0.425 1.651 1.619; Cl 2.278 -0.233 -0.470; C 0.015 -2.996 1.012; N -0.611 -1.716 0.742; C -2.027 -1.637 1.077; H 1.077 -2.963 0.731; H -0.473 -3.802 0.436; H -0.053 -3.249 2.086; H -2.430 -0.634 0.838; H -2.195 -1.802 2.155; H -2.619 -2.367 0.497"}}, {"species": "ZrCl3(NMe2)⁺", "spin": "doublet", "⟨S²⟩_in_ωB97M-V": 0.75, "starts_relaxed": {"by the learned potential": 20, "by DFT": 2}, "in_ωB97X-D3(BJ)": {"parts": [{"part": "Zr", "count": 1, "Hirshfeld_charge_e": 0.75, "Hirshfeld_spin": 0.03}, {"part": "Cl", "count": 3, "distances_Å": {"Zr–Cl": 2.284}, "Hirshfeld_charge_e": -0.09, "Hirshfeld_spin": 0.02}, {"part": "NMe2", "count": 1, "distances_Å": {"Zr–N": 2.206}, "Hirshfeld_charge_e": 0.51, "Hirshfeld_spin": 0.94}], "angles_degrees": {"Cl–Zr–Cl": [114, 115], "Cl–Zr–N": [102, 106]}, "zero_point_energy_eV": 2.287, "atoms_Å": "Zr 0.000 0.000 0.000; Cl -1.231 0.286 -1.903; Cl -0.460 1.518 1.644; Cl 2.225 -0.399 -0.341; C -0.141 -3.102 1.042; N -0.843 -1.861 0.831; C -2.236 -1.832 1.205; H 0.907 -3.026 0.726; H -0.649 -3.909 0.482; H -0.194 -3.372 2.113; H -2.697 -0.864 0.961; H -2.324 -2.014 2.293; H -2.779 -2.644 0.688"}}, {"species": "ZrCl3(NMe2)⁻", "spin": "doublet", "⟨S²⟩_in_ωB97M-V": 0.75, "starts_relaxed": {"by the learned potential": 20, "by DFT": 3}, "in_ωB97X-D3(BJ)": {"parts": [{"part": "Zr", "count": 1, "Hirshfeld_charge_e": 0.37, "Hirshfeld_spin": 0.82}, {"part": "Cl", "count": 2, "distances_Å": {"Zr–Cl": 2.462}, "Hirshfeld_charge_e": -0.36, "Hirshfeld_spin": 0.04}, {"part": "Cl", "count": 1, "distances_Å": {"Zr–Cl": 2.449}, "Hirshfeld_charge_e": -0.36, "Hirshfeld_spin": 0.04}, {"part": "NMe2", "count": 1, "distances_Å": {"Zr–N": 2.038}, "Hirshfeld_charge_e": -0.27, "Hirshfeld_spin": 0.06}], "angles_degrees": {"Cl–Zr–Cl": [102, 131], "Cl–Zr–N": [99, 128]}, "zero_point_energy_eV": 2.291, "atoms_Å": "Zr 0.000 0.000 0.000; Cl 1.589 0.349 -1.848; Cl -1.341 1.594 1.312; Cl 1.447 -0.963 1.725; C -2.073 0.023 -1.955; N -1.497 -0.925 -1.027; C -2.106 -2.224 -1.070; H -1.964 -0.297 -3.013; H -3.149 0.214 -1.756; H -1.562 1.004 -1.872; H -3.192 -2.187 -0.829; H -1.623 -2.890 -0.337; H -2.013 -2.699 -2.071"}}], "notes_on_the_results": {"doubts": ["ZrCl3(NMe2)⁺ keeps 1 imaginary mode, of up to 66i cm⁻¹, which pushing the atoms that way didn't remove.", "The methods disagree on the spin of ZrCl3⁻: the triplet is lower in PBE0-D3(BJ), by up to 0.02 eV. The relaxed ZrCl3⁻ is taken as the singlet in every method.", "In the reference determinant of B2GP-PLYP-D3(BJ), ZrCl3⁻ is a mixture of spins (⟨S²⟩ is 0.62, against 0.00 for a pure singlet), which makes B2GP-PLYP-D3(BJ) less sure."]}, "run_times": ["ωB97X-D3(BJ) relaxations of a neutral species, with its vibrations, and its single points in four functionals and with spin–orbit coupling, and its ions at that structure, its Hartree–Fock orbitals and its dipole in small fields, in PySCF, 2 runs (12 to 13 atoms): 967 to 1,423 s each on 8 vCPUs (AMD EPYC).", "CCSD(T) in a quadruple-zeta basis, in PySCF, 6 runs (13 atoms): 1,198 to 15,623 s each on 32 vCPUs (AMD EPYC, Intel Xeon).", "search over the ions' shapes, conformers and spins, with the learned potential OrbMol-v2, 4 runs (4 to 13 atoms): 20 to 78 s each on 4 vCPUs (AMD EPYC).", "ωB97X-D3(BJ) relaxations of a cation, with its vibrations, and its single points in four functionals and with spin–orbit coupling, in PySCF, 2 runs (12 to 13 atoms): 929 to 1,025 s each on 8 vCPUs (AMD EPYC).", "ωB97X-D3(BJ) relaxations of an anion, with its vibrations, and its single points in four functionals and with spin–orbit coupling, in PySCF, 2 runs (12 to 13 atoms): 1,235 to 1,280 s each on 8 vCPUs (AMD EPYC, Intel Xeon).", "CCSD(T) in a quadruple-zeta basis, in PySCF, 12 runs (4 to 12 atoms): 79 to 8,042 s each on 16 vCPUs (AMD EPYC, Intel Xeon).", "ωB97X-D3(BJ) relaxations of a neutral species, with its vibrations, and its single points in four functionals and with spin–orbit coupling, and its ions at that structure, its Hartree–Fock orbitals and its dipole in small fields, in PySCF, 3 runs (1 to 9 atoms): 20 to 479 s each on 4 vCPUs (AMD EPYC).", "CCSD(T) in a quadruple-zeta basis, in PySCF, 6 runs (1 to 9 atoms): 6 to 250 s each on 4 vCPUs (AMD EPYC, Intel Xeon).", "ωB97X-D3(BJ) relaxations of a cation, with its vibrations, and its single points in four functionals and with spin–orbit coupling, in PySCF, 3 runs (1 to 9 atoms): 14 to 255 s each on 4 vCPUs (AMD EPYC, Intel Xeon).", "ωB97X-D3(BJ) relaxations of an anion, with its vibrations, and its single points in four functionals and with spin–orbit coupling, in PySCF, 3 runs (1 to 9 atoms): 13 to 1,141 s each on 4 vCPUs (AMD EPYC)."]}